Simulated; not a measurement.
{"formula": "La2Ru2B2C", "space_group": "C2/m", "property": "optical response and colour of a metal", "method": {"name": "r²SCAN", "program": "dft", "known_error": "In our tests on 21 metals, its reflectance near 633 nm missed the measured one by 4 percentage points in the median, but by 19 to 28 in copper, TiN and AuAl₂, and in an earlier test by 38 in VN."}, "notes": ["The spectrum is that of independent particles, without local fields or spin–orbit coupling. The free electrons' damping isn't calculated, but taken as 0.1 eV. The transitions between bands are smeared by 0.1 eV, and their lifetimes, which would smooth peaks and dips, are left out.", "A reflectance is a flat surface's at normal incidence, and the colour is that of its mirror reflection in daylight. They and ε are means over polarisations. The film is free-standing and has that mean ε, and the sunlight is AM1.5G. The sphere is far smaller than the wavelength, and a value for a range is a mean over photon energy.", "r²SCAN misplaces the f levels of La, so the transitions from or to them are unreliable.", "The lowest plasmon is taken as the first energy at which ε₁ rises through zero with an ε₂ under 2, or under 5 if that zero is sharp. The strongest peak of energy loss can lie far higher. Over 8 eV ε₁ often grazes zero, so the plasmon can be many eV wide, and another zero could have counted. Its energy hasn't been tested against measurement."], "structure": {"cell": {"a": 11.025, "b": 3.804, "c": 6.933, "beta": 125.55}, "sites": [["La", "4i", 0.4367, 0, 0.6786], ["Ru", "4i", 0.1986, 0, 0.0888], ["B", "4i", 0.2058, 0, 0.7828], ["C", "2a", 0, 0, 0]], "relaxed_in": "r²SCAN", "starting_structure": "a calculated one from the Alexandria database"}, "values": {"unscreened_plasma_energy_of_free_electrons_eV": 2.83, "least_unscreened_plasma_energy_over_polarisations_eV": 1.78, "polarisation_of_plasmon_and_onset": "in the direction in which the crystal conducts best", "lowest_plasmon_eV": 12.94, "interband_onset_eV": null, "reflectance_percent": {"450 nm": 45, "550 nm": 43, "633 nm": 43, "650 nm": 44}, "permittivity_at_633_nm": {"ε1": 4.8, "ε2": 14}, "interband_ε2": {"0.5 eV": 33, "0.75 eV": 23, "1 eV": 21, "1.25 eV": 24, "1.5 eV": 20, "2 eV": 14, "3 eV": 13, "5 eV": 8.1}, "colour_CIELAB": {"L*": 71, "a*": 0, "b*": -2, "C*": 2}, "sunlight_absorbed_by_an_opaque_piece_percent": 52, "daylight_through_a_10_nm_film_percent": 31, "width_of_hyperbolic_range_eV": 0.0, "absorption_of_a_small_sphere_in_water_um2_per_um3": {"400 to 700 nm": 13, "700 to 1350 nm": 5.7}, "mean_interband_ε2_from_800_to_2500_nm": 23}, "ground_state": {"method": "r²SCAN", "program": "dft", "energy_above_hull_meV_per_atom": 52, "magnetic_order": "none"}, "notes_on_the_results": {"notes": ["The free electrons' plasma energy is 2.83 eV (3.6 along b, 2.9 at 9° from a and 1.8 nearly perpendicular to the ab plane). The plasmon is given for light polarised in the direction in which the crystal conducts best. That polarisation's ε₁ first rises through zero at 0.83 eV, but with an ε₂ of 20 that is too damped to count as a plasmon. The lowest zero that is sharp, or has little loss, is the plasmon at 12.94 eV.", "For light polarised in the direction in which the crystal conducts best, the ε₂ of the transitions between bands is already over 1 at 0.3 eV, the lowest energy that is looked at, so no onset is given. A clear window, in which it stays under 1 just above the plasmon, is looked for only where the plasmon lies under 5 eV.", "At 633 nm, by axis, ε is 0.12 + 18i at 12° from a, 6.1 + 8.3i at 23° from c and 8.2 + 15i along b. Depending on the polarisation, the reflectance runs from 33 to 52%, a contrast of 20 points by the unrounded values.", "The absorption of a small sphere of it in water has no strong, clear peak between 0.5 and 5 eV, but rises to 50 μm² per μm³ by 5 eV. The sphere's plasmon needs ε₁ near −3.5 and a small ε₂.", "From 5.33 eV to 7.17 eV, ε₁ is negative for one polarisation and positive for another, and that is the widest of several such stretches. But to count as hyperbolic it has to be larger in size than ε₂ in both, and no such range is 0.05 eV wide. Within that stretch it comes nearest at 6.28 eV, where ε is −2.0 + 7.3i at 17° from a and 2.2 + 7.3i at 18° from c."]}, "run_times": {"this_property": ["r²SCAN single point with independent-particle optics (7 atoms, 540 k-points, 103 bands, k·p interpolation between the k-points): 2.5 min on 4 vCPUs (AMD EPYC)."]}}